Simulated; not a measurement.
{"formula": "HfS2", "space_group": "P-3m1", "property": "point defect", "of": {"defect": "N on S's site"}, "method": {"name": "HSE06 supercell at one k-point, with the atoms held where r²SCAN+rVV10 left them after a search in PBEsol, and corrected for its size", "program": "VASP 6.6.1, with our DFT code for the band gap and the permittivities, and pydefect 0.10.1 for the correction", "known_error": "Only two deep acceptors' levels were checked, which were 0.06 and 0.13 eV deeper than measured."}, "notes": ["Charges from +1 to −1 were calculated, in a supercell of 54 atoms whose images lie 10.9 Å apart. There, at one mean-value k-point, away from Γ, VASP relaxed eight defect structures with PBEsol, and then, with r²SCAN+rVV10, the best at each charge that the defect held. A relaxation stops, often at its first step in the second functional, once it is predicted to gain under 4 meV more in the first or 8 meV in the second, and that gain is counted. One that runs out of steps may have up to 50 meV left. The size correction (after Kumagai and Oba) uses a static permittivity of 5 to 36 by axis.", "VASP then ran HSE06 on four of the defect's structures and on the perfect cell, with the atoms held. Those are the states that were stable in r²SCAN or might become so, and the hybrid hasn't tested any other charge. The valence-band top is the perfect cell's highest level, moved by r²SCAN's step from its k-point to the true top, and the gap of 1.9 eV is HSE06's by our DFT code. These values leave out spin–orbit coupling, which hardly changes the ground state's gap.", "Only the nearest neighbours are listed, so longer bonds may be left out.", "A shallow level's depth isn't the hybrid's own, since the model takes its mass and permittivity from the study in r²SCAN.", "The remaining notes are on the crystal's structure and ground state.", "A crystal with this formula and space group has been made, but this one began from another, predicted structure, and needn't have the same arrangement of atoms.", "The gap in r²SCAN+rVV10 is typically 20 to 30% too narrow, by our tests."], "caution": "Some of these results are doubtful; see the notes after them.", "structure": {"cell": {"a": 3.63, "c": 5.88}, "sites": [["Hf", "1a", 0, 0, 0], ["S", "2d", "1/3", "2/3", 0.2446]], "relaxed_in": "r²SCAN+rVV10", "starting_structure": "a guess, made by putting other elements into another crystal's structure, and relaxing or resizing it with learned potentials"}, "values": {"host_band_gap_eV": 1.86, "stable_charges": [0, -1], "transition_levels": [{"charges": "0/-1", "above_valence_band_eV": 0.03, "below_conduction_band_eV": 1.83, "kind": "shallow acceptor"}]}, "ground_state": {"method": "r²SCAN+rVV10", "program": "our DFT code", "energy_above_hull_meV_per_atom": 0, "magnetic_order": "none"}, "notes_on_the_results": {"notes": ["As the Fermi level rises through the gap, the defect's charge goes from 0 to −1. (0/−1) is shallow: no deeper state of its hole was found, and a hydrogen-like model with a calculated band mass of 0.79 free-electron masses binds it by roughly 0.03 eV. No positive state was found to be stable in the gap (though the crossing (+1/−1) lies only 0.03 eV inside the valence band).", "Counting from the valence-band top, the study from r²SCAN+rVV10's energies, in the same gap, has (0/−1) shallow, about 0.03 eV from the valence-band top by a hydrogen-like model.", "At a charge of −1, it has 3 Hf at 2.04 Å, where S had 3 Hf at 2.54 Å, and lies 0.7 Å off the site.", "These further numbers aren't settled. Another state at a charge of 0 isn't counted, since some of the charge is in a band. If it is counted, then by HSE06's own states, at +1, 0 and −1, (0/−1) lies 0.01 eV above the valence-band top. The energy of so spread a hole depends on the cell. At its one k-point, the perfect crystal's highest filled level lies 0.20 eV below the valence-band top, and the hole gains up to 0.11 eV by exchange with itself.", "The remaining notes are on the crystal's structure and ground state.", "The crystal's relaxation began in space group P-3m1 with 9 atoms in the primitive cell, and ended within 0.03 Å of a smaller cell in that group.", "Only estimates put some other structures of this formula higher, so one may still be lower. They rest on stored DFT results in our DFT code's r²SCAN, shifted by a fit to the scale of our DFT code's r²SCAN+rVV10. Only the shift depends on structures that a learned potential relaxed."]}, "run_times": {"this_property": ["Our DFT code, r²SCAN single point, 2 runs (3 atoms): 4 s (196 k-points) and 5 s (700 k-points) on 4 vCPUs (AMD EPYC).", "Our DFT code, r²SCAN single point with band energies, 3 runs (3 atoms): from 6 s (196 k-points, bands at 119 k-points) to 6 s (320 k-points, bands at 4 k-points) on 4 vCPUs (AMD EPYC), summing to 18 s.", "Our DFT code, HSE06 single point with band energies (3 atoms, 288 k-points, bands at 4 k-points): 49 s on 16 vCPUs (Intel Xeon).", "Our DFT code, r²SCAN DFPT Γ-point phonons, permittivity and Born charges with their ground state (3 atoms, 288 k-points, further k-points of its own for the field's response): 27 s on 4 vCPUs (AMD EPYC).", "pydefect, finite-size charge corrections, 16 runs: 2 to 3 s each on 4 vCPUs, summing to 43 s.", "Its runs, timed or not, include those on the perfect crystal, and the semilocal search for the defect's structures."]}}